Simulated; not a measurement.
{"formula": "Y2Mn2O7", "space_group": "Fd-3m", "property": "barrier to an atom's migration", "of": {"atom": "O", "mechanism": "interstitial", "path": "the easiest"}, "method": {"name": "HSE06 in a supercell, on paths from nudged elastic bands in the learned potential PET-OMat", "program": "The DFT code, with UPET 0.3.1 and ASE 3.30 for the paths", "known_error": "In our tests on 21 barriers of charged defects in insulators, nearly all of them vacancies, HSE06 missed the measured one by 0.16 eV on average and was too low in 17, where r²SCAN missed by 0.13 eV; none of those defects was neutral; none of those tests was on a magnet."}, "notes": ["The barrier is the least energy, above the lowest form of one isolated interstitial, at which the hops that were found join into an endless path. The energy to make the interstitial, its binding to other defects, and zero-point motion are left out.", "The potential's own figures and the hops' lengths come from structures that the learned potential PET-OMat relaxed and DFT didn't. The potential was trained on PBE.", "HSE06 samples the supercell's whole zone with one special k-point.", "DFT starts each form from the potential's structure, and can relax it into another, so two forms with one energy in DFT may have become the same.", "The limiting hop is that of DFT's path, and needn't be the one that sets the potential's own barrier.", "The search follows a limited number of forms and hops, and can miss a lower path.", "Fixed settings of the search for hops, unless a run says otherwise: BFGS relaxes the defect's forms to 0.015 eV/Å or for 150 steps, whichever comes first. Each hop is first relaxed halfway along, in up to 5 of the roomiest ways past the atoms in between. Only hops that may bear on a barrier, and a few more, get a band, by one of those ways. Another way gets one only if its middle lies below that band's top, so a lower way can be missed. A band starts with 5 to 9 images between its ends, and has springs of 1 eV/Å² and the improved tangent. FIRE moves it to 0.3 eV/Å or for 25 steps, and then, with its top image climbing and looser limits for the others, to 0.04 eV/Å or for 80 steps. A band that passes a resting place is split there. A top image that hasn't settled is then moved on its own, by BFGS. A hop is given up if its ends relax to other places, if over 0.12 eV/Å is left on its top image, or if an atom jumps over 2.2 Å between images. In a larger cell BFGS relaxes each form and saddle to 0.01 eV/Å or for 110 steps, with a saddle kept from moving along its unstable mode, or along its band if none is found. It counts as lost there if its fastest atom's distance to one of its 4 nearest neighbours changes by over 0.3 Å. Any band still running 120 minutes into the search is stopped, and so is any relaxation at 180 minutes.", "Fixed settings of the denser bands in PET-OMat: up to 12 hops that still have no saddle, and may decide the easiest path or the barrier that was asked for, get such bands from two starts, and keep the lower. Those have 7 to 35 images between their ends, whatever number the run has set, and springs of 5 eV/Å². FIRE moves them whole for up to 250 steps, and only then do their top images climb, by BFGS. They are given up 220 minutes into the search, and in this potential the search's other two limits on time are 180 minutes longer than usual.", "Fixed settings of DFT's correction of a hop: it takes up to 10 quasi-Newton steps, which start from the potential's force constants and move no atom over 0.2 Å. They end once the next is predicted to change the energy by under 0.02 eV, or 0.06 after the last that is allowed, and that change is added. A saddle whose first forces reach 0.15 eV/Å (rms) is also tested by a step off it, if any step is left. HSE06 takes its own such steps after the semilocal functional's, from that one's geometry and force constants wherever it has settled the cell.", "The remaining notes are on the crystal's structure and ground state.", "In our tests on oxides, the gap in r²SCAN with a U missed measured ones by 0.5 eV on average, and was about as often too wide as too narrow.", "r²SCAN+U can choose the wrong magnetic order, or give one to a crystal that really has none."], "caution": "Some of these results are doubtful; see the notes after them.", "structure": {"origin_choice": 2, "cell": {"a": 9.915}, "sites": [["Y", "16c", 0, 0, 0], ["Mn", "16d", 0.5, 0.5, 0.5], ["O", "8a", 0.125, 0.125, 0.125], ["O", "48f", 0.4218, 0.125, 0.125]], "relaxed_in": "r²SCAN+U (U = 1.7 eV on Mn)", "starting_structure": "a measured one from the Crystallography Open Database"}, "values": {"barrier_eV": 1.24, "path_crosses_the_crystal": "in all three directions", "hops_calculated_in_DFT": [{"between": "form B and form A", "length_Å": 0.86, "direction": "along ⟨100⟩", "saddle_above_the_lowest_form_eV": 0.48}, {"between": "form B and form D", "length_Å": 1.67, "saddle_above_the_lowest_form_eV": 0.84}, {"between": "form C and form C", "atoms_move_by_Å": [1.32, 1.32], "saddle_above_the_lowest_form_eV": 1.07}, {"between": "form C and form D", "length_Å": 0.78, "direction": "along ⟨110⟩", "saddle_above_the_lowest_form_eV": 1.24}, {"between": "form B and form B", "length_Å": 1.93, "saddle_above_the_lowest_form_eV": 1.62}], "energy_above_the_lowest_form_eV": {"form B": 0.0, "form A": 0.03, "form C": 0.34, "form D": 0.36}, "neighbours_of_the_moving_atom": {"at_the_limiting_saddle": "3 Y at 2.11 to 2.30 Å and 2 O at 1.74 to 1.88 Å", "nearest_other_atom_there": "O at 2.43 Å", "nearest_Y_there_had_they_not_moved": "1.85 to 2.38 Å"}, "by_the_learned_potential_alone": {"barrier_without_size_correction_eV": 0.84, "energies_along_the_limiting_hop_without_size_correction_eV": [0.15, 0.19, 0.3, 0.52, 0.68, 0.45, 0.31], "limiting_hop_bows_by_Å": 0.1}}, "ground_state": {"method": "r²SCAN+U", "program": "dft", "energy_above_hull_meV_per_atom": 0, "magnetic_order": "ferromagnetic"}, "notes_on_the_results": {"notes": ["The supercell has 88 atoms and repeats every 9.9 Å, with the crystal's lattice held. The supercell is neutral, but its interstitial may pass charge to the crystal's bands, and a real one may be charged. The lattice is r²SCAN+U's, and HSE06's own could give another barrier.", "As the potential relaxes it in this supercell, without DFT, the interstitial can rest in several forms. Form A is at (0.12, 0.12, 0.33), with 2 Y at 2.15 Å and 1 O at 1.40 Å. Form B, which is 0.07 eV higher, is at (0.06, 0.42, 0.14), with 1 Mn at 1.85 Å and 1 O at 1.41 Å. Form C, which is 0.15 eV higher, is at (0.05, 0.05, 0.20), with 3 Y at 2.19 Å and 1 O at 1.47 Å. Form D, which is 0.30 eV higher, is at (0.01, 0.24, 0.45), with 3 Y at 2.18 to 2.45 Å, 1 O at 1.46 Å and 1 more O at 2.18 Å.", "The potential's figures are counted from its own lowest form, which it puts 0.07 eV below the one that is lowest in HSE06.", "The barrier isn't corrected for the strain between the defect and its periodic copies, which is often worth 0.1 eV. The potential's correction, from a cell of 176 atoms (14.0 Å), wasn't applied, since the potential misses HSE06's energy for a form or saddle here by over 0.2 eV. The potential's own barrier is about the same in both cells, at 0.84 and 0.86 eV.", "For comparison, r²SCAN+U by the DFT code puts the limiting saddle 0.77 eV above the same form of the interstitial, in the same supercell, where HSE06 has 1.24. r²SCAN+U's forces were already small for the saddle, which it left as the potential had relaxed it.", "The supercell's net moment is 48.0 μB with the interstitial at rest, and 48.0 at the saddle. Each was started from one pattern of spins, and other states of the spins or orbitals, which weren't searched, could shift the barrier.", "On the interstitial as r²SCAN+U had relaxed it, HSE06 found forces of 0.15 eV/Å (rms), and took 1 step, which moved atoms by up to 0.03 Å. On the saddle as the potential had relaxed it, HSE06 found forces of 0.15 eV/Å (rms), and took 1 step, which moved atoms by up to 0.06 Å.", "Of 27 candidate hops, the potential has a finished band for 17. The search dropped 8 of the 27 beforehand, for lying over about 5 eV halfway or for sliding to another resting place. With no correction for the cell's size, it has the limiting hop's top at 0.68 eV. The lowest hops that this calculation left to the potential are one from form B to form B, of 2.47 Å, with its top at 1.33 eV; one from form B to form A, in which 2 atoms move together, by 2.47 and 0.86 Å, at 1.33 eV. Those with no finished band include one from form B to form B, of 0.70 Å, whose roughly relaxed middle lies at 0.07 eV.", "For such a defect a potential can be much farther from DFT than for a simple ion in a salt. To the potential this lattice is squeezed, with a mean pressure of 6.1 GPa, which can shift its own values. PET-OMat learned the oxides and fluorides of Mn with a Hubbard U. PET-OMat takes no spins as input, and learned mostly from parallel ones.", "In the supercell the potential has 0.84 eV for the saddle that limits its own easiest path, and on the same structures, with no atom moved, a second potential, MACE-MPA-0, has 0.46 eV."]}, "run_times": {"this_property": ["PBEsol+U single point (22 atoms, 2×2×2 k-mesh, spin-polarised): 7 s on 4 vCPUs (AMD EPYC).", "HSE06 single point, 2 runs (22 atoms, 16 k-points, spin-polarised): 43 to 49 s each on 16 vCPUs.", "r²SCAN+U single point (22 atoms, 16 k-points, spin-polarised): 14 s on 4 vCPUs (AMD EPYC).", "The learned potential PET-OMat, relaxations and nudged elastic bands for an interstitial's hops, then single points of the smaller cell in MACE-MPA-0 (89 atoms, at least 17 paths, minima and saddles relaxed again with 177 atoms): 3.3 h on 16 vCPUs (AMD EPYC).", "The learned potential PET-OMat, finite-difference Hessian to precondition DFT's steps, 9 runs (89 atoms): 48 to 74 s each on 4 vCPUs, summing to 8.2 min.", "r²SCAN+U single point, 18 runs (89 atoms, 1 k-point, spin-polarised): 30 s to 1.7 min each on 4 vCPUs, summing to 21 min.", "HSE06 single point, 26 runs (89 atoms, 1 k-point, spin-polarised): 63 s to 3.7 min each on 16 vCPUs, summing to 55 min.", "Together these used 69 vCPU-hours."]}}